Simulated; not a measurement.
{"material": "amorphous SiO₂/largely crystalline HfO₂ with an oxide layer of 75% Rb and 25% Ge", "family": "dipole layers between amorphous silica and largely crystalline hafnia", "design": {"dopant": "Rb", "codopant": "Ge", "share": 25}, "added_cations_1e14_per_cm2": {"Ge": 1.81, "Rb": 5.44}, "method": "Learned potentials made this structure. NEP89 quenched the two films, and PET-MAD relaxed them, and then, with every mass set to 25 u, melted the middle of the stack at 5000 K, held it at 3200 K for 4.5 ps, cooled it to 1400 K in 9 ps and then to 100 K, and relaxed it. r²SCAN in our DFT code at 500 eV (PAW, Γ point, dipole correction) then relaxed it for up to 12 steps, towards 0.12 eV/Å. Atoms tagged 0 stayed where the potentials put them, and those tagged 2 moved as one body. The undoped stacks' and crystalline oxides' values were calculated beforehand in our DFT code, with the same PAW files. A threshold shift is the vacuum step of a blank, which is the same stack with a layer of HfO₂, less this stack's.", "check_against_measurements": {"summary": "This method missed its check against measured shifts twice. At first, against the stack with no layer, only three of La, Al, Y, Mg and Sc had the right sign, where four were asked. The blank was brought in after that, and Ti, Ta, Sr and three lanthanides were tried, the last with Y standing in for them in the melt. Differences between layers were then 0.32 V off (root mean square), where 0.25 was allowed and predicting no change gives 0.44. Against the blank, ten of the 11 shifts were too negative, and two of the three measured as positive weren't reproduced. The most negative shift was about twice the largest reported for it, and for the four new elements with negative measured shifts, differences were no better than predicting none. So the check supports a large change's direction, and not its size. Most measured doses are unknown, and two values are inferred from abstracts. The other elements, and the gap, thickness and energy, are unchecked.", "properties": {"threshold shift": {"bar": "missed, with differences between layers 0.32 V off, where 0.25 was allowed and predicting no change gives 0.44, and two of three measured positive shifts not reproduced", "least_change_taken_as_resolved": "0.75 V"}}}, "limits": "There is no silicon channel, gate metal or fixed charge, and the layer was put at the interface by hand. The potentials have no explicit long-range electrostatics. PET-MAD's energies favour large dipoles more than r²SCAN's do, so it probably exaggerates differences between layers. The slab's free faces can set its gap. The melt's height is fixed by an assumed volume for each oxide, which the added thickness mostly repeats.", "zero_of_the_shifts": "The blank only adds HfO₂ to HfO₂, which should shift nothing, yet its vacuum step lies 0.26 ± 0.05 V from that of the stack with no layer, for an unknown cause. So the zero of these shifts is unsure by about that much, and those from the blank were mostly more negative than the measured ones.", "cells": 123, "threshold_shift_V": {"mean": -1.638, "standard_error": 0.102}, "added_thickness_angstrom": {"mean": 2.855, "standard_error": 0.029}, "slab_gap_r2SCAN_plus_HSE06_opening_eV": {"mean": 4.323, "standard_error": 0.07}, "energy_per_cation_from_crystalline_oxide_eV": {"mean": -1.586, "standard_error": 0.031}, "single_cells_shifts_V": [-0.83, -1.62, -1.48, -2.99, -3.38, -2.2, -1.65, -2.25, -0.58, -1.48, -0.04, -1.23, -0.94, -1.16, -0.63, -1.23, -2.2, -2.29, -1.38, -1.11, -1.59, -0.33, -1.75, -2.15, -3.47, 0.54, -0.61, -2.75, -2.36, -3.19, -1.24, -1.86, -1.09, -0.78, -0.58, -2.01, 0.32, -1.78, -3.29, -2.87, -1.19, -1.55, -2.21, -1.18, -2.7, -1.96, -0.08, -0.03, -0.98, -0.51, -1.17, -1.76, -0.4, -1.65, -3.3, -1.7, -4.55, -3.15, -2.3, 0.01, -1.93, -1.88, -1.29, -1.67, -2.32, -1.86, -0.89, -2.34, -0.31, -0.14, -1.81, -2.46, -0.74, -1.23, -2.19, -1.45, -2.97, -2.84, -2.75, -4.44, -1.98, -3.36, -0.33, -1.29, -3.08, -0.0, -1.97, -2.06, -1.16, -1.72, -1.04, -1.03, -1.08, -1.04, -1.38, -0.45, -1.41, -0.89, -4.16, -0.16, -1.63, -0.84, -0.91, -2.17, -1.74, -3.02, -1.76, -2.99, -0.95, -0.89, -5.8, 0.1, -1.98, -2.22, -2.56, -3.27, 1.24, -0.24, -2.52, -2.82, -0.96, -0.25, -0.29], "report": "Means over 123 cells, each ± its standard error. Learned potentials melted, quenched and relaxed them, and r²SCAN relaxed their middles further.\nLeft out: 3 because an atom of the melt reached an outer face; 2 because the gap was under 0.2 eV.\nThreshold shift from the blank: −1.64 ± 0.10 V. Single cells scatter by 1.13 V, with quartiles of −2.27, −1.61 and −0.90 V.\nThat is a dipole of −0.60 ± 0.04 D for each added cation, counted positive where the hafnia's side is positive.\nFrom the stack with no layer, the shift would be −1.37 ± 0.11 V. The check against measurements didn't settle which zero is better.\nFormal ionic charges on the same atoms, with no electronic screening, would give −2.86 ± 0.31 V from the blank.\nIn 4 of the cells, HSE06 at fixed atoms moves the shift by −0.04 ± 0.02 V. That isn't included.\nNo measured shift was compared for Ge.\nNo measured shift was compared for Rb.\nGe: effective coordination number 4.0, with Ge–O bonds of 1.77 Å. Of its oxygens, 22% also bind Si and 67% Hf. Its depths have a standard deviation of 1.5 Å.\nRb: effective coordination number 5.4, with Rb–O bonds of 2.92 Å. Of its oxygens, 54% also bind Si and 48% Hf. Its depths have a standard deviation of 2.0 Å.\nAgainst the stack with no layer, Si–O–Si bridges change by +1.5 ± 0.2 a cell, and oxygens on just one Si by −2.7 ± 0.3. Against the blank, whose HfO₂ itself opens about two bridges, they change by +3.6 ± 0.2 and −6.8 ± 0.3.\nThickness added to the stack with no layer: +2.85 ± 0.03 Å. The melt was held 2.77 Å taller, by an assumed 38.2 Å³ for each added cation with its oxygen, so this thickness mostly repeats an input.\nGap of the whole slab: 4.32 ± 0.07 eV, against 5.09 in the blank. It is r²SCAN's mean of 3.30 eV, plus the 1.02 eV that HSE06 adds in 4 of the cells.\nIn r²SCAN the highest filled state lies 94% on O, with 26% in the two unmelted outer layers. In r²SCAN the lowest empty state lies 60% on O, 16% on Si, 11% on Hf, 9% on Rb, with 39% in the two unmelted outer layers. A state's shares are as our DFT code divides it among the atoms, and another division would give other shares.\nEnergy to take in a cation from GeO₂ (space group 136, relaxed in r²SCAN in VASP) and Rb₂O (space group 225, relaxed in r²SCAN in VASP): −1.59 ± 0.03 eV. It includes what the fast quench leaves in the glass.\nr²SCAN's root mean square force on the melted atoms was 0.34 eV/Å before it relaxed them. The largest force left in a cell has a median of 0.10 eV/Å, and is at most 2.15.", "run_times": ["melt and quench of 2 cells with the learned potential PET-MAD, 64 runs (159 atoms): 2,054 to 6,371 s each on 4 vCPUs (AMD EPYC, Intel Xeon).", "r²SCAN relaxation in our DFT code, 125 runs (159 atoms): 105 to 773 s each on 16 vCPUs (AMD EPYC, Intel Xeon).", "HSE06 single point in our DFT code, 4 runs (159 atoms): 440 to 1,208 s each on 16 vCPUs (AMD EPYC, Intel Xeon)."]}